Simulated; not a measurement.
{"formula": "ScNb2Co9", "space_group": "R-3m", "property": "Bader charges", "method": {"name": "r²SCAN, with Bader's analysis of the density", "program": "our DFT code", "known_error": "In our tests on over 100 crystals, our DFT code's and VASP's mean charges of an element differed by 0.01 e in the median, and by about 0.3 e at most, in perchlorates, where our DFT code's match a calculation with all the electrons."}, "notes": ["A Bader charge is not an oxidation state: in a salt it's usually smaller, and in an alloy it also counts how the atoms share the space.", "Our own script averages the atoms' charges, and gives any maximum of the density on a bond between two like atoms of a non-metal or metalloid to those atoms.", "Electrons between the atoms, as in an electride, count as an atom's unless the density has a maximum there.", "The remaining notes are on the crystal's structure and ground state.", "r²SCAN puts the magnetic metals Cr, Fe and Co too low in energy beside many of their compounds, so one that has been made can seem unstable, most of all where that element is among its competing phases.", "r²SCAN can give a metal moments that are too large, or that the real one lacks, and can choose the wrong order."], "values": {"mean_charges_e": {"Sc": 1.61, "Nb": 0.95, "Co": -0.39}, "mean_basin_volumes_Å3": {"Sc": 10.6, "Nb": 14.5, "Co": 12.8}}, "structure": {"cell": {"a": 4.764, "c": 23.566}, "sites": [["Sc", "3a", 0, 0, 0], ["Nb", "6c", 0, 0, 0.1436], ["Co", "3b", 0, 0, 0.5], ["Co", "6c", 0, 0, 0.3334], ["Co", "18h", 0.1659, 0.8341, 0.2491]], "relaxed_in": "r²SCAN", "starting_structure": "a calculated one from the Alexandria database"}, "ground_state": {"method": "r²SCAN", "program": "our DFT code", "energy_above_hull_meV_per_atom": 37, "magnetic_order": "ferromagnetic"}, "run_times": {"this_property": ["Our DFT code, r²SCAN single point with Bader charges (12 atoms, 784 k-points, spin-polarised): 38 s on 16 vCPUs (Intel Xeon)."]}}